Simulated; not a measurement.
{"formula": "UPt", "space_group": "Cmcm", "property": "magnetic ground state among collinear orders", "method": {"name": "r²SCAN", "program": "dft", "known_error": "On compounds of Ce, Yb and the actinides in our tests, it told rightly whether a magnet has a net moment or is an antiferromagnet in 29 of 41, and gave moments to 30 of 43 that have no magnetic order."}, "notes": ["The moments are spins alone, and a site's is that within a sphere whose radius is about 0.4 of its atom's shortest bond.", "The values with spin–orbit coupling rest on a further run, with no atom moved and the spins started along c. All the others leave it out.", "A partly filled 5f shell has several states in r²SCAN, and a calculation can end in one that is up to 0.1 eV per atom above the lowest, with another gap and another ranking of the magnetic orders. In our tests, r²SCAN's volumes for metals with moments on uranium ran from 4% too small to 7% too large.", "The moments on uranium are the spins alone, without the orbital moment, which opposes the spin and is usually as large or larger. The real moments on uranium, and their order, may be quite different, and in many such metals they vanish.", "DFT can miss strong correlation in the 5f bands of uranium, so the real states at the Fermi level may be quite different.", "r²SCAN can give a metal moments that are too large, or that the real one lacks, and can choose the wrong order."], "caution": "Some of these results are doubtful; see the notes after them.", "values": {"magnetic_order": "antiferromagnetic", "kind_of_order_is_decided_in_this_method": true, "net_moment_μB_per_formula_unit": 0.0, "site_moments_μB": {"U": [2.29, -2.29], "Pt": [0.04, -0.04]}, "with_spin_orbit": {"sizes_of_spin_moments_μB": {"U": 2.08}}, "without_it_on_the_same_k_points": {"sizes_of_spin_moments_μB": {"U": 2.31}}, "list_of_orders": [{"order": "the ground state's order (spins opposed in none of the U–U pairs at 3.57 Å, all at 3.85 Å and none at 3.98 Å)", "energy_meV_per_magnetic_atom": -10.8}, {"order": "parallel spins", "energy_meV_per_magnetic_atom": 0}, {"order": "spins opposed in half of the U–U pairs at 3.57 Å, half at 3.85 Å and all at 3.98 Å", "energy_meV_per_magnetic_atom": 1.2}, {"order": "spins opposed in all of the U–U pairs at 3.57 Å, all at 3.85 Å and none at 3.98 Å", "energy_meV_per_magnetic_atom": 34}]}, "measured": ["Measured: saturation moment per atom 0.113 μB (CrB type).", "Measured: saturation moment per atom 0.1 μB (CrB type, approximate, magnetization)."], "structure": {"cell": {"a": 3.943, "b": 10.726, "c": 4.332}, "sites": [["U", "4c", 0, 0.1338, 0.25], ["Pt", "4c", 0, 0.4037, 0.25]], "relaxed_in": "r²SCAN", "starting_structure": "a calculated one from the Materials Project"}, "ground_state": {"method": "r²SCAN", "program": "dft", "energy_above_hull_meV_per_atom": 0}, "notes_on_the_results": {"notes": ["By their coarse meshes of k-points, the list's energies can be several meV off.", "Learned potentials relaxed some other structures of this formula and put them higher, and DFT didn't calculate them, so one may still be lower.", "Spins are parallel out to 3.60 Å, and opposed in all of the U–U pairs at 3.85 Å and in none at 3.94 Å. The spins form alternating (100) layers, 2.0 Å apart.", "This is the lowest state found from ten collinear starts. The list's distances and energies, per U, are from rougher runs with fewer k-points, on the structure relaxed from parallel spins. With the two compared states relaxed and with the full k-points, this state lies 13.4 meV per U below parallel spins. The list leaves out further states, from +47 up."]}}